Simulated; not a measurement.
{"formula": "In4Te3", "space_group": "Pnnm", "property": "the gap and the moments in a hybrid functional", "method": {"name": "a hybrid functional, starting from the crystal as relaxed in r²SCAN+rVV10", "program": "dft", "settings": {"hybrid": "PBE0"}, "run_in": "PBE0", "as_run": ["The DFT code calculated the crystal as relaxed in r²SCAN+rVV10, with no atom moved, in PBE0, which has 25% exact exchange at every range, with the rest of exchange and correlation from PBE."], "in_general": "Bands and any moments are made self-consistent in the hybrid from the ground state's magnetic order, with atoms held and without spin–orbit coupling. The less a crystal screens, the more exact exchange it needs. In our tests against 125 nonmagnetic solids' measured gaps, HSE06 was mostly nearer where PBE0 gave under 5 eV, which averaged 0.5 too wide. PBE0 was nearer above. Beyond 6.5 eV both fell short. The DFT code gives the levels and the moments, and our own scripts find the band edges among them.", "caveats": ["Spin–orbit coupling, which is left out, may narrow this gap. In our tests on 257 tellurides, pooled over methods from PBE and r²SCAN to hybrids and G₀W₀, it took 0.2 eV off the gap in the median, and up to 0.6."]}, "notes": ["The DFT code calculated the crystal as relaxed in r²SCAN+rVV10, with no atom moved, in PBE0, which has 25% exact exchange at every range, with the rest of exchange and correlation from PBE."], "values": {"band_gap_by_PBE0_in_eV": 1.01}, "structure": {"cell": {"a": 12.838, "b": 15.713, "c": 4.454}, "sites": [["In", "4g", 0.0257, 0.1852, 0], ["In", "4g", 0.1063, 0.4292, 0], ["In", "4g", 0.1456, 0.0375, 0], ["In", "4g", 0.1554, 0.7145, 0], ["Te", "4g", 0.3525, 0.4241, 0], ["Te", "4g", 0.3598, 0.0961, 0], ["Te", "4g", 0.3628, 0.7758, 0]], "relaxed_in": "r²SCAN+rVV10", "starting_structure": "a measured one from the Crystallography Open Database"}, "notes_on_the_results": {"notes": ["Band gap (PBE0): 1.01 eV, direct, at Γ. Spin–orbit coupling, which is left out, may narrow this gap. In our tests on 257 tellurides, pooled over methods from PBE and r²SCAN to hybrids and G₀W₀, it took 0.2 eV off the gap in the median, and up to 0.6. r²SCAN+rVV10's own gap is 0.33 eV, and direct."]}, "run_times": {"this_calculation": ["PBE0 single point (28 atoms, 10 k-points): 30 s on 32 vCPUs (Intel Xeon).", "PBE0 single point with band energies (28 atoms, 10 k-points, bands at 5 k-points): 41 s on 32 vCPUs (AMD EPYC).", "Together these used 38 vCPU-minutes."]}}